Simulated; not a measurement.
{"formula": "Co3Pd", "space_group": "I4/mmm", "property": "magnetocrystalline anisotropy and orbital moments", "method": {"name": "r²SCAN with spin–orbit coupling, in the projected form, by second variation, summed by tetrahedra", "program": "dft", "known_error": "On 20 ferromagnetic metals in our tests, given their measured structures and orders, it had the measured easy direction for 16 and the anisotropy constant within a factor of two for 10, but another order can reverse its sign. r²SCAN has no unique form for spins that can tilt. On 60 random magnets with small cells, in the DFT code but with smearing, older PAW data and coarser k-meshes, the spin–orbit part in its multicollinear form, which we trust less, differed from the projected form's by a median of 21%, and had the other sign for 6. In the projected form, second variation came within 10% of self-consistent runs for 56 of the 58 of those that had both."}, "notes": ["The anisotropy is for 0 K, and includes the dipolar energy. We haven't tested the orbital moments against measurements.", "An element's sites are numbered as they come in the structure.", "The remaining notes are on the crystal's structure and ground state.", "r²SCAN puts the magnetic metals Cr, Fe and Co too low in energy beside many of their compounds, so one that has been made can seem unstable, most of all where that element is among its competing phases.", "r²SCAN can give a metal moments that are too large, or that the real one lacks, and can choose the wrong order."], "caution": "The crystal's structure or ground state is in some doubt; see the notes after the results.", "structure": {"cell": {"a": 3.657, "c": 7.195}, "sites": [["Co", "2a", 0, 0, 0], ["Co", "4d", 0, 0.5, 0.25], ["Pd", "2b", 0, 0, 0.5]], "relaxed_in": "r²SCAN", "starting_structure": "a calculated one from the Alexandria database"}, "values": {"anisotropy_constant_MJ_per_m3": -0.39, "anisotropy_energy_meV_per_magnetic_atom": -0.039, "easy_plane_at_right_angles_to": "c", "direction_is_clear_of_the_k_point_error": true, "field_that_turns_it_out_of_the_plane_T": 0.65, "spin_magnetisation_T": 1.49, "orbital_moments_μB": {"spins along c": {"Co1": 0.079, "Co2": 0.087, "Pd": 0.022}, "spins along a": {"Co1": 0.078, "Co2": 0.087, "Pd": 0.025}}}, "ground_state": {"method": "r²SCAN", "program": "dft", "energy_above_hull_meV_per_atom": 65, "magnetic_order": "ferromagnetic"}, "notes_on_the_results": {"notes": ["Spin–orbit coupling is added to the collinear state by second variation. In r²SCAN the spin moments within atomic spheres are Co1 2.01, Co2 2.12, Pd 0.28 μB.", "The spins lie in the plane at right angles to c. Along c they cost 0.0389 meV per magnetic atom more, so K = −0.388 MJ/m³, to within about 0.053 from the k-points and how they are summed.", "In meV per magnetic atom, the energy along a less that along c is made of −0.0375 from spin–orbit coupling in second variation with smearing, −0.0001 from removing the smearing and −0.0013 from the dipolar fields between the atoms (without a sample's shape). Half the change in each element's spin–orbit energy is Co −0.0043, Pd −0.0325. That splits what two elements cause together equally between them, and would add up to the first part if second order were exact.", "Orbital moments are means over a site's atoms, projected on orthogonalised (Löwdin) atomic orbitals, in second variation, and positive where parallel to the atom's spin.", "As a magnet it has no easy axis, and so no magnetic hardness.", "The dipolar part is summed over the spin density of the run without spin–orbit coupling. It leaves out each atom's field on itself, taking an atom to be all the points that lie nearest to it. With touching spheres as the atoms, it would be −0.0012 meV per magnetic atom, in place of −0.0013.", "In its projected form, r²SCAN sees the spin density only along the direction that is being tested, so a tilt of the spins away from that direction has no exchange field.", "The finest k-mesh has 6,912 points. The directions' energies are summed on it by tetrahedra, which have no smearing but converge more slowly with the k-mesh. The density, the spin and orbital moments and the elements' shares have a Gaussian smearing of 0.1 eV. The PAW data and the cutoff, of 561 eV, are the defaults of the DFT code.", "The remaining notes are on the crystal's structure and ground state.", "Another structure of this formula, one built by analogy with a form of Co₃Pt, in space group P6_3/mmc, lies 41 meV per atom below the crystal."]}, "run_times": {"this_property": ["r²SCAN single point (4 atoms, 864 k-points, spin-polarised): 15 s on 4 vCPUs (Intel Xeon).", "NumPy and SciPy, dipolar sum over the spin density: 2 s on 4 vCPUs (Intel Xeon).", "r²SCAN single point with force-theorem magnetic anisotropy, continued from the converged state (4 atoms, 864 k-points, 6,912-point k-mesh for the non-self-consistent bands, spin-polarised): 88 s on 4 vCPUs (Intel Xeon).", "Together these used 7.0 vCPU-minutes."]}}